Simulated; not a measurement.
{"formula": "K3ZnNi2F9", "space_group": "P-3m1", "property": "orbital make-up of the electronic states", "method": {"name": "r²SCAN+U (U = 2.4 eV on Ni), with Löwdin's projections of the states", "program": "our DFT code", "known_error": "In our tests on eleven compounds of Cr to Ni, VASP's U, which acts on other orbitals than our DFT code's, gave the d states 1 to 9 points more of the valence edge, in one made the lowest empty state another band's, and moved the d states' centre up by up to 0.4 eV and the anion's p down by up to 0.6 in the five where those were compared, while another choice of orbitals often changes a share by 10 to 60% of itself."}, "notes": ["Our DFT code projects the states on free atoms' orbitals, made orthogonal by Löwdin's method, and our own script averages over energy, so counts and shares are approximate.", "A shell's centre is the mean energy of the middle 80% of its filled states, over all its element's atoms, and its marks are the means around their 10% and 90% points. Its count includes its share of the bonds, so a formally empty shell has one too.", "What a shell has below the lowest energy that is counted, as in the 2s bands of N, O and F, is left out, so its count can be short.", "In our tests against measurement (in arXiv:1505.05245 and arXiv:2007.11150), r²SCAN put the d states of Zn and Cd 1.6 to 3.2 eV too high.", "Energies are from the valence-band top, and states are counted down to −12 eV, or −17 for K 3p and Zn 3d. A shell may have gaps between its marks, so its centre is a mean and needn't be a level. Weight in a distant band can pull a mark far out, and the centre too.", "The U lowers the filled states of the shell that it acts on and raises the empty ones, so these figures depend on its size.", "The shares of the highest filled and the lowest empty state are means over any states that are degenerate with them. Those within 0.3 eV can differ, since a flatter band nearby can outweigh that state.", "The rest of the states lies in shells that aren't named, such as most elements' outer s, or in no orbital, as between the atoms. Most metals' empty p shells aren't projected on, so their neighbours' counts and shares take in part of that weight.", "The remaining notes are on the crystal's structure and ground state.", "In our tests on five chlorides and bromides, the gap in r²SCAN with a U was up to 1.5 eV too narrow. We have tested no fluoride, whose gap may be several eV too narrow.", "r²SCAN+U can choose the wrong magnetic order, or give one to a crystal that really has none."], "caution": "The crystal's structure or ground state is in some doubt; see the notes after the results.", "structure": {"cell": {"a": 5.691, "c": 6.97}, "sites": [["K", "1a", 0, 0, 0], ["K", "2d", "1/3", "2/3", 0.3319], ["Zn", "1b", 0, 0, 0.5], ["Ni", "2d", "1/3", "2/3", 0.8337], ["F", "3e", 0.5, 0, 0], ["F", "6i", 0.1674, 0.8326, 0.6675]], "relaxed_in": "r²SCAN+U (U = 2.4 eV on Ni)", "starting_structure": "a calculated one from the Alexandria database"}, "values": {"filled_shells": {"K 3p": {"electrons_per_atom": 6.0, "centre_eV": -10.42, "lower_mark_eV": -10.5, "upper_mark_eV": -10.3}, "Zn 3d": {"electrons_per_atom": 10.0, "centre_eV": -3.04, "lower_mark_eV": -4.6, "upper_mark_eV": -1.1}, "Ni 3d": {"electrons_per_atom": 8.1, "centre_eV": -1.44, "lower_mark_eV": -4.3, "upper_mark_eV": -0.1}, "F 2p": {"electrons_per_atom": 5.8, "centre_eV": -2.51, "lower_mark_eV": -4.6, "upper_mark_eV": -0.9}}, "shares_within_0.3_eV_of_the_valence_band_top_percent": {"Ni 3d": 63, "F 2p": 32, "Zn 3d": 5, "the rest": 1}, "shares_within_0.3_eV_of_the_conduction_band_bottom_percent": {"Ni 3d": 87, "F 2p": 7, "the rest": 7}, "shares_of_the_highest_filled_state_percent": {"F 2p": 57, "Ni 3d": 26, "Zn 3d": 16, "the rest": 1}, "shares_of_the_lowest_empty_state_percent": {"Ni 3d": 86, "F 2p": 4, "the rest": 10}}, "ground_state": {"method": "r²SCAN+U", "program": "our DFT code", "energy_above_hull_meV_per_atom": 2, "magnetic_order": "antiferromagnetic"}, "notes_on_the_results": {"notes": ["The highest energy at which K 3p holds most of the states is −10.29 eV, and the next band begins 4.55 eV above that.", "The remaining notes are on the crystal's structure and ground state.", "In rougher runs, whose k-points may differ, another magnetic order lies only 1.3 meV per Ni above the one that is given, and has a gap in r²SCAN+U that is about 0.4 eV narrower."]}, "run_times": {"this_property": ["Our DFT code, r²SCAN+U single point with density of states (15 atoms, 100 k-points, 968-point k-mesh for the density of states, spin-polarised): 73 s on 16 vCPUs (Intel Xeon)."]}}